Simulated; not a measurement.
{"capacitor": "A film of wurtzite Ga₀.₆₇Sc₀.₃₃N (0001), 8 cation planes thick, at the polar bulk's lattice, between Ir-ended IrAl(001) electrodes", "model": "It's a periodic stack at 0 K, which starts as one domain with abrupt, coherent interfaces, though the search may move their outermost anions. One slab of the electrode joins the film's top to the next image's bottom, which shorts the capacitor. The cell's area is 85.2 Å², each plane has 9 of the film's cations, and the electrodes are strained onto it. The alloy is one ordered arrangement, with the same composition in every layer, and its rarer cations in zigzag chains of neighbours across the film, so its gap can differ from a random alloy's. Unless a change is named, the film starts stoichiometric, in whole bilayers. Polarisation is counted from the flat, layered form's, so it points to the metal-polar face.", "method": "Plane-wave PAW DFT in VASP 6.6.1 at 520 eV, with 2 irreducible k-points, Gaussian smearing of 0.15 eV and no spin. For each face the learned potential PET-MAD proposed structures, from a basin-hopping search of the registry and the outermost atoms' places, at one orientation of the electrode. Where it found several low ones, they were ranked by three DFT steps each, in a film of 6 cation planes whose middle was held as in the bulk. The whole stack's atoms and its third cell vector were then relaxed in r²SCAN+rVV10, with PET-MAD proposing the steps. Every other method is a single point on that structure. A barrier is the distance from the Fermi level to the film's band edge, extrapolated to its outermost cations along the straight line of the electrostatic potential at its middle's atoms, whose slope is the field. In a polar (001) fluorite that line is fitted with a tail from each face, which falls to 31% a plane, so its field is the one that the middle would have without the faces' distortions. r²SCAN+rVV10's edges are those of a crystal that repeats the film's middle, on a Γ-centred mesh and without spin–orbit coupling. Each other method's edges are those, moved by its difference from r²SCAN+rVV10 in the bulk. r²SCAN+rVV10, PBEsol, LDA and RPBE, whose gaps are too small, are each self-consistent in the whole stack. The values with HSE06's edges keep r²SCAN+rVV10's potential and Fermi level in the stack. The polarisation is the Berry phase of the crystal that repeats the middle, and the displacement field adds the electrons' response to the film's field, by PBEsol's optical permittivity. A layer's offset is null where it lacks a fifth or more of the bulk's anions. A contact is a pair within 1.2 times the sum of its covalent radii, and isn't a bond where anions lie between two metals.", "known_errors": "These ideal interfaces miss our marks against measured ones, which are rough, oxidised and full of defects. Our 52 barriers with HSE06's edges are a mean of 0.6 eV (28%) off, counting three that we couldn't calculate as wholly wrong, and their changes between electrodes 0.47 eV (94%), with 71% of signs right. In GaN the Fermi level always came out too near the valence band, by up to 1.2 eV. In our own tests, HSE06 in the whole stack differed from its edges alone by a mean of 0.15 eV, and by up to 0.7 (25%). An electrode twice as thick moved two stacks' barriers by up to 0.07 eV (3%), and Quantum ESPRESSO matched VASP's PBEsol barriers to a mean of 0.01 eV (under 1%). The barriers' changes on switching also miss our mark. Eight are a mean of 0.7 eV (130%) from measured ones, which is worse than guessing no change. SrRuO₃'s screening length on BaTiO₃ is 2.1 and 3.4 times two measured ones. An electrode twice as thick moved two stacks' changes by 0.05 eV (14 and 10%). Faces of nearly the same energy can have very different barriers, and the search can miss a lower one. Between HfO₂, Hf₀.₅Zr₀.₅O₂ and ZrO₂ on one electrode, beyond the usual shift between those films, 30% of the barriers differed by over 0.25 eV (14% of their mean), and the worst by 2.5 eV, which can reverse the change on switching. So such a difference may come from the face that was found, and not from the film or electrode.", "numerical_checks": "The relaxation took 5 DFT points, and left a largest force of 0.058 eV/Å. A single point with spin ended with no moment over 0.05 µB. A finer k-mesh moves PBEsol's barriers by up to 0.020 eV (0.7% of its gap), and the voltage across the film from -0.177 to -0.148 V (by 17%).", "the_film's_bulk": {"lattice": "stress-free", "atoms_in_its_cell": 12, "that_cell's_r²SCAN+rVV10_edges_A": [5.725, 5.725, 5.174], "angles_deg": [90.0, 90.0, 120.0], "gaps_eV": {"r²SCAN+rVV10": 3.49, "PBEsol": 3.05, "LDA": 3.09, "RPBE": 3.19, "HSE06": 4.32}, "the_polar_phase's_r²SCAN+rVV10_polarisation_across_the_film_uC_per_cm2": 114.9, "its_PBEsol_optical_permittivity": 6.32}, "the_electrodes": {"crystal": "CsCl-type IrAl", "face": "Ir-ended IrAl(001)", "r²SCAN+rVV10_bulk_a_b_c_A": [2.99, 2.99, 2.99], "principal_strains_to_fit_the_film_percent": [-0.5, -4.3], "atomic_planes": 7, "atoms_in_its_first_plane": {"Ir": 10}}, "on_switching": {"about": "The downward state is the upward one inverted. Each polarity has its own lowest interfaces, so these include any change in their bonding or registry, which a real electrode may not follow. The effective screening length is ε₀ times the barrier's change over the displacement field's, and is negative where that bonding outweighs the imperfect screening.", "either_electrode": {"electron_barrier_with_the_polarisation_pointing_away_less_towards_it_eV": {"r²SCAN+rVV10": 0.19, "PBEsol": 0.18, "LDA": 0.18, "RPBE": 0.18, "the_methods_agree_in_sign": "yes", "PBEsol_on_a_finer_k-mesh": 0.15}, "r²SCAN+rVV10_effective_screening_length_A": 0.008}}, "polarised_upwards": {"outcome": "It stays polar, with 99% of the bulk's polarisation across its middle.", "between_the_outermost_cation_planes_A": 18.18, "barriers_at_the_bottom_and_top_eV": {"HSE06's edges on r²SCAN+rVV10's line-up": {"for_electrons": [2.43, 2.24], "for_holes": [1.88, 2.08]}, "r²SCAN+rVV10": {"for_electrons": [2.1, 1.91], "for_holes": [1.38, 1.57]}, "PBEsol": {"for_electrons": [1.8, 1.62], "for_holes": [1.24, 1.42]}, "LDA": {"for_electrons": [1.85, 1.67], "for_holes": [1.24, 1.42]}, "RPBE": {"for_electrons": [1.9, 1.72], "for_holes": [1.28, 1.46]}, "PBEsol_on_a_finer_k-mesh": {"for_electrons": [1.78, 1.63], "for_holes": [1.26, 1.41]}}, "upward_field_in_the_film_MV_per_cm": {"r²SCAN+rVV10": -1.1, "PBEsol": -1.0, "LDA": -1.0, "RPBE": -1.0}, "r²SCAN+rVV10_in_the_middle": {"upward_polarisation_of_its_structure_at_no_field_uC_per_cm2": 114.0, "upward_displacement_field_uC_per_cm2": 113.4, "strain_across_the_film_percent": -0.2}, "r²SCAN+rVV10_cation_planes_from_the_bottom": {"height_A": [0.0, 2.6, 5.18, 7.77, 10.35, 12.94, 15.53, 18.18], "cations'_offset_above_their_layer's_anions_A": [0.54, 0.58, 0.57, 0.57, 0.57, 0.58, 0.58, 0.62], "that_offset_in_the_bulk_A": [0.58, 0.58, 0.58, 0.58, 0.58, 0.58, 0.58, 0.58], "states_at_the_Fermi_level_per_eV_and_cation": [0.033, 0.0031, 0.00051, 0.00011, 0.00028, 0.0033, 0.021, 0.066], "cations'_mean_Bader_charge_e": [1.69, 1.7, 1.7, 1.7, 1.7, 1.7, 1.69, 1.51]}, "r²SCAN+rVV10_interfaces": {"bottom": {"outermost_cations_to_the_electrode's_first_plane_A": 2.53, "that_plane's_buckling_A": 0.17, "outermost_non-metals'_heights_beyond_those_cations_A": {"N": [0.42, 0.42, 0.43, 0.52, 0.54, 0.55, 0.56, 0.58, 0.81]}, "contacts_from_the_film_to_the_electrode": [{"pair": "N–Ir", "per_nm2": 11.7, "shortest_and_mean_A": [2.02, 2.12]}, {"pair": "Ga–Ir", "per_nm2": 8.2, "shortest_and_mean_A": [2.74, 2.96]}, {"pair": "Sc–Ir", "per_nm2": 11.7, "shortest_and_mean_A": [2.74, 3.19]}], "Bader_charge_of_the_electrode's_nearer_half_e_per_nm2": 1.78, "outermost_non-metals'_mean_Bader_charges_e": {"N": -1.47}, "search": "PET-MAD relaxed 192 structures, and DFT tried 2. In J/m² over the chosen one they had 0.00, 0.00 in r²SCAN+rVV10, roughly, and -0.04, 0.00 on PET-MAD."}, "top": {"outermost_cations_to_the_electrode's_first_plane_A": 2.09, "that_plane's_buckling_A": 0.16, "outermost_non-metals'_heights_beyond_those_cations_A": {"N": [-0.87, -0.79, -0.79, -0.77, -0.77, -0.53, -0.52, -0.29, -0.29]}, "contacts_from_the_film_to_the_electrode": [{"pair": "N–Ir", "per_nm2": 2.3, "shortest_and_mean_A": [2.37, 2.37]}, {"pair": "Ga–Ir", "per_nm2": 21.1, "shortest_and_mean_A": [2.55, 2.76]}, {"pair": "Sc–Ir", "per_nm2": 14.1, "shortest_and_mean_A": [2.64, 3.1]}, {"pair": "Sc–Al", "per_nm2": 1.2, "shortest_and_mean_A": [3.48, 3.48]}], "Bader_charge_of_the_electrode's_nearer_half_e_per_nm2": -3.14, "outermost_non-metals'_mean_Bader_charges_e": {"N": -1.61}, "search": "PET-MAD relaxed 192 structures, and DFT tried 4. In J/m² over the chosen one they had 0.00, 0.15, 0.12, 0.16 in r²SCAN+rVV10, roughly, and 0.00, 0.17, 0.18, 0.23 on PET-MAD."}}, "r²SCAN+rVV10_structure": {"formula": "Sc24N72Ga48Ir40Al30", "cell_A": [[5.725, 0.0, 0.0], [-2.862, 14.874, 0.0], [1.426, 4.295, 31.842]], "only_these_atoms_are_printed": "those from 0.7 Å inside the outermost cations' planes to 3.7 Å outside", "atoms_x_y_z_A": "Ir -1.07 8.16 -2.59; Ir 1.75 5.35 -2.58; Ir 1.78 8.06 -2.58; Ir 4.66 5.17 -2.55; Ir 4.64 2.20 -2.55; Ir -1.06 11.23 -2.52; Ir 1.80 14.00 -2.52; Ir 1.78 2.40 -2.51; Ir -1.05 14.27 -2.47; Ir 1.82 10.93 -2.42; N 1.75 6.73 -0.81; N 1.77 3.18 -0.58; N -1.06 8.20 -0.56; N 1.85 13.33 -0.55; N 4.63 1.90 -0.54; N -1.01 11.71 -0.52; N -0.90 5.03 -0.43; N -0.86 14.85 -0.42; N 2.01 10.12 -0.42; Sc -0.04 9.95 -0.09; Sc 2.79 4.97 -0.07; Ga 2.84 8.35 -0.07; Sc -0.03 0.18 -0.03; Ga -0.03 6.68 0.01; Ga -0.04 3.38 0.06; Ga 2.83 1.68 0.06; Ga 2.90 11.79 0.06; Ga 0.04 13.23 0.07; N -0.02 6.77 17.65; N -0.02 3.32 17.66; N -0.07 9.93 17.88; N 5.65 0.16 17.89; Sc 2.07 10.08 18.06; Sc 2.07 0.01 18.07; Ga 1.93 3.40 18.08; Ga 1.93 6.69 18.09; Sc 4.53 5.04 18.14; Ga -0.94 11.71 18.24; Ga 1.92 13.25 18.25; Ga -1.15 8.24 18.34; Ga 4.57 1.84 18.34; Ir 0.32 6.55 20.20; Ir 0.29 9.57 20.20; Ir 0.29 0.51 20.21; Ir 0.32 3.52 20.21; Ir 3.24 6.61 20.27; Ir 3.24 3.47 20.28; Ir 0.36 12.50 20.30; Ir 3.22 12.46 20.31; Ir 3.23 9.48 20.36; Ir 3.23 0.61 20.36; Al 1.80 5.04 21.58; Al 4.62 5.04 21.63; Al 1.74 8.03 21.66; Al 1.74 2.05 21.67; Al -1.09 13.97 21.69; Al 1.77 10.99 21.69; Al -1.08 10.99 21.73; Al -1.05 8.00 21.74; Al 1.78 13.97 21.74; Al 4.67 2.07 21.75"}}, "run_times": ["r²SCAN+rVV10 relaxation of the film's bulk crystal in VASP (12 atoms): 2,626 s on 32 vCPUs (AMD EPYC).", "r²SCAN+rVV10, PBEsol, LDA, RPBE, TASK band edges of the film's bulk crystal in VASP (12 atoms): 239 s on 32 vCPUs (AMD EPYC).", "HSE06 band edges of the film's bulk crystal in VASP (12 atoms): 3,749 s on 32 vCPUs (AMD EPYC).", "r²SCAN+rVV10 Berry phases and PBEsol optical permittivity of the film's bulk crystal in VASP (12 atoms): 886 s on 32 vCPUs (AMD EPYC).", "r²SCAN+rVV10 relaxation of an electrode's bulk crystal in VASP (2 atoms): 121 s on 16 vCPUs (AMD EPYC).", "search for an interface's structure with the learned potential PET-MAD, 2 runs (142 atoms): 863 to 1,610 s each on 32 vCPUs (AMD EPYC).", "first relaxation of a capacitor with the learned potential PET-MAD, 6 runs (178 to 214 atoms): 19 to 90 s each on 8 vCPUs (AMD EPYC).", "r²SCAN+rVV10 relaxation of a capacitor in VASP, with steps from PET-MAD, 6 runs (178 to 214 atoms): 3,717 to 7,199 s each on 32 vCPUs (AMD EPYC, Intel Xeon).", "r²SCAN+rVV10 single point of a capacitor in VASP, with Bader charges by critic2 (214 atoms): 1,606 s on 32 vCPUs (Intel Xeon).", "PBEsol, LDA, RPBE single points of a capacitor in VASP (214 atoms): 2,180 s on 32 vCPUs (Intel Xeon).", "PBEsol single point of a capacitor in VASP (214 atoms): 2,500 s on 32 vCPUs (Intel Xeon).", "r²SCAN+rVV10 single point of a capacitor with spin in VASP (214 atoms): 7,255 s on 32 vCPUs (AMD EPYC).", "r²SCAN+rVV10 band edges and Berry phase of a crystal that repeats the film's middle in VASP (12 atoms): 102 s on 32 vCPUs (AMD EPYC)."]}